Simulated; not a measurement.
{"formula": "Al2BiSb", "space_group": "I-42d", "property": "point defect", "of": {"defect": "interstitial H"}, "method": {"name": "r²SCAN+rVV10 supercell at one k-point, searched from several starting structures in PBEsol, corrected for its size, and set against HSE06's band edges", "program": "VASP 6.6.1, with our DFT code for the band edges and the permittivity, and pydefect 0.10.1 for the correction", "known_error": "Hydrogen's levels were 0.07 eV from measured ones on average in eight semiconductors; formation energies were 0.5 eV off for Schottky and Frenkel pairs, nearly all in halides, and a like calculation of neutral oxygen vacancies was 0.8 eV off."}, "notes": ["Charges from +1 to −1 were calculated, in a supercell of 48 atoms whose images lie 11.7 Å apart. There, at one mean-value k-point, away from Γ, VASP relaxed eleven defect structures with PBEsol, and then, with r²SCAN+rVV10, the best at each charge that the defect held. A relaxation stops, often at its first step in the second functional, once it is predicted to gain under 4 meV more in the first or 8 meV in the second, and that gain is counted. One that runs out of steps may have up to 50 meV left. The size correction (after Kumagai and Oba) uses a static permittivity of 13.4.", "H₂ is taken as no richer than at 1000 K and 1 bar, and all else is at 0 K.", "Only its likeliest places were calculated, so a lower one may have been missed. Only the nearest neighbours are listed, so longer bonds may be left out.", "The remaining notes are on the crystal's structure and ground state.", "The ground state's two gaps alone don't show whether spin–orbit coupling has inverted the bands.", "Without spin–orbit coupling, the gap in r²SCAN+rVV10 of a compound of Pb, Bi or Po can be far wider than the real one, as it is in PbTe and Bi₂Te₃.", "With spin–orbit coupling a gap in r²SCAN+rVV10 is usually too narrow, unless the bands are inverted, so it needn't be nearer the real one than the gap without."], "structure": {"cell": {"a": 6.247, "c": 12.489}, "sites": [["Al", "8d", 0.2591, 0.25, 0.125], ["Bi", "4a", 0, 0, 0], ["Sb", "4b", 0, 0, 0.5]], "relaxed_in": "r²SCAN+rVV10", "starting_structure": "a calculated one from the Alexandria database"}, "values": {"host_band_gap_eV": 1.26, "stable_charges": [1, -1], "transition_levels": [{"charges": "+1/-1", "above_valence_band_eV": 0.33, "below_conduction_band_eV": 0.93}], "formation_energy_with_fermi_level_at_valence_band_top_eV": {"+1": 1.35, "-1": 2.01}, "formation_energy_with_fermi_level_in_mid_gap_eV": 1.38, "growth_for_these_energies": {"favours_the_defect": "most", "chemical_potentials_from_elements_at_0_K_eV": {"H": -0.71}, "in_equilibrium_with": ["H₂ gas at 1000 K and 1 bar"]}}, "ground_state": {"method": "r²SCAN+rVV10", "program": "our DFT code", "energy_above_hull_meV_per_atom": 14, "magnetic_order": "none"}, "notes_on_the_results": {"notes": ["Aligned by the mean electrostatic potential, HSE06's valence-band top lies 0.19 eV below r²SCAN+rVV10's, and its conduction-band bottom 0.01 eV below r²SCAN+rVV10's, whose gap is 1.08 eV with the supercell's settings. These values leave out spin–orbit coupling, which narrows the ground state's gap by 0.39 eV. Unless it is said below, a deep level stays put while those edges move, so its depth changes by that edge's shift.", "The level (+1/−1) takes more than one electron at once (negative U), and there the charge 0 lies 0.30 eV higher by a hydrogen-like estimate.", "At a charge of +1, it has 1 Al at 1.70 Å and 1 Bi at 1.92 Å. At a charge of −1, it has 2 Al at 1.77 to 1.80 Å, and 2 Al atoms have moved 0.6 to 0.7 Å towards it."]}, "run_times": {"this_property": ["Our DFT code, r²SCAN single point, 2 runs (8 atoms): 5 s (36 k-points) and 8 s (147 k-points) on 4 vCPUs (AMD EPYC).", "Our DFT code, r²SCAN single point with band energies, 2 runs (8 atoms, 36 k-points): 6 s (bands at 14 k-points) and 10 s (bands at 49 k-points) on 4 vCPUs (AMD EPYC).", "Our DFT code, HSE06 single point with band energies (8 atoms, 75 k-points, bands at 3 k-points): 60 s on 16 vCPUs (AMD EPYC).", "Our DFT code, r²SCAN single point with band energies (8 atoms, 75 k-points, bands at 4 k-points): 6 s on 4 vCPUs (AMD EPYC).", "Our DFT code, r²SCAN DFPT Γ-point phonons, permittivity and Born charges with their ground state (8 atoms, 5×5×5 k-mesh, 9×9×9 k-mesh for the density and further k-points of its own for the field's response): 75 s on 16 vCPUs (AMD EPYC).", "pydefect, finite-size charge corrections, 11 runs: 2 to 3 s each on 4 vCPUs (Intel Xeon), summing to 24 s.", "Its runs, timed or not, include those on the perfect crystal, and any on an element, but not those behind its hull of competing phases."]}}